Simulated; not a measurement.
{"formula": "NaCuMnSe2", "space_group": "P3m1", "property": "relaxed structure and formation energy", "method": {"name": "r²SCAN", "program": "dft", "known_error": "On compounds other than oxides and halides in our tests, it missed measured formation enthalpies by 0.06 eV per atom and volumes by 1.6% on average. Its competing phases and elements may have used any of our builds. Put on one zero, their energies agreed within 0.13 meV per atom in nine of ten, but about one magnetic run in fifty ended in another state."}, "notes": ["A learned potential took the relaxation's first steps, and DFT finished it. No distortion of lower symmetry was looked for, except any that an order of spins or orbitals brings, so the crystal may be unstable against one.", "The hull is built from a list of measured and predicted phases of these elements, in the same method. Most of those were relaxed by a learned potential and then loosely by DFT, which in a few left the potential's cell as it was.", "In our tests the cohesive energies of 22 transition metals missed by 0.4 eV per atom on average, and a compound carries its elements' errors in proportion.", "A label such as Se1 counts that element's sites, in the structure's order.", "The relaxed crystal is itself among the listed phases, one from the Materials Project.", "Its gap is called direct or indirect in the zone of the magnetic cell, which is 4 times as large as the crystal's primitive cell and folds its bands.", "r²SCAN can choose the wrong magnetic order, or give one to a crystal that really has none."], "caution": "Some of these results are doubtful; see the notes after them.", "values": {"formation_energy_eV_per_atom": -0.853, "energy_above_hull_meV_per_atom": 12, "cohesive_energy_eV_per_atom": 3.5, "band_gap_eV": 1.12, "gap_is_direct": true, "least_direct_gap_eV": 1.12, "density_g_per_cm3": 4.79, "volume_Å3_per_atom": 20.76, "magnetic_order": "antiferromagnetic", "kind_of_order_is_decided_in_this_method": true, "net_moment_μB_per_formula_unit": 0.0, "dimensions_of_bonding": 3, "is_polar": true, "nearest_neighbours_Å": {"Mn–Se": 2.47, "Cu–Se": 2.49, "Na–Se": 2.94}, "neighbours": {"Na": "6 Se (3 at 2.94 and 3 at 3.09 Å) [NaSe₆ octahedron, angles 83 to 94°]", "Cu": "4 Se (3 at 2.49 and 1 at 2.64 Å) and 3 Mn at 2.91 Å [CuSe₄ tetrahedron]", "Mn": "4 Se (1 at 2.47 and 3 at 2.54 Å) and 3 Cu at 2.91 Å [MnSe₄ tetrahedron]", "Se1": "3 Mn at 2.54 Å, 1 Cu at 2.64 Å and 3 Na at 3.09 Å", "Se2": "1 Mn at 2.47 Å, 3 Cu at 2.49 Å and 3 Na at 2.94 Å"}, "shortest_distances_of_other_pairs_Å": {"Na–Cu": 3.46, "Na–Mn": 3.77}, "lowest_mixture_of_other_formulas": [{"formula": "Na3Cu4Se4", "space_group": "Pbam", "share_of_atoms": 0.44, "formation_energy_eV_per_atom": -0.692, "structure_is_by_analogy": true}, {"formula": "Na2Mn2Se3", "space_group": "C2/c", "share_of_atoms": 0.28, "formation_energy_eV_per_atom": -1.138, "structure_is_from": "the Materials Project"}, {"formula": "MnSe", "space_group": "F-43m", "share_of_atoms": 0.24, "formation_energy_eV_per_atom": -0.94, "structure_is_from": "the Materials Project"}, {"formula": "Cu", "share_of_atoms": 0.04}], "energy_above_that_mixture_meV_per_atom": -5}, "structure": {"cell": {"a": 4.091, "c": 7.163}, "sites": [["Na", "1a", 0, 0, 0], ["Cu", "1b", "1/3", "2/3", 0.3532], ["Mn", "1c", "2/3", "1/3", 0.59], ["Se", "1b", "1/3", "2/3", 0.7217], ["Se", "1c", "2/3", "1/3", 0.2446]], "relaxed_in": "r²SCAN", "before_relaxation": {"source": "a calculated one from the Materials Project", "space_group": "P3m1", "cell": {"a": 4.136, "c": 7.193}, "sites": [["Na", "1a", 0, 0, 0], ["Cu", "1b", "1/3", "2/3", 0.3619], ["Mn", "1c", "2/3", "1/3", 0.5954], ["Se", "1b", "1/3", "2/3", 0.73], ["Se", "1c", "2/3", "1/3", 0.2523]]}}, "notes_on_the_results": {"notes": ["Through its 6 Se, Na shares edges with 6 Na, 3 Cu and 3 Mn, and corners with 6 Cu and 6 Mn. Through its 4 Se, Cu shares edges with 3 Na and 3 Mn, and corners with 6 Na and 6 Cu (Cu–Se–Cu 111°). Through its 4 Se, Mn shares edges with 3 Na and 3 Cu, and corners with 6 Na and 6 Mn (Mn–Se–Mn 107°).", "The formation energy is relative to bcc Na, fcc Cu, antiferromagnetic δ-Mn (lower in r²SCAN than its usual form) and trigonal Se.", "The crystal lies 12 meV per atom above another structure of this formula, one from our own calculations in space group C2/m. That structure has a formation energy of −0.865 eV per atom and 20.6 Å³ per atom, and is listed with 10 atoms in its primitive cell. On its own mesh of k-points, that structure's gap is 1.6 eV in r²SCAN (a full calculation may find another magnetic order, and a gap that differs by about 1 eV).", "The MnSe in the mixture lies 40 meV per atom below its usual form, which is in space group Fm-3m (COD 1541251).", "A non-collinear magnetic order, of which none was calculated, is likely to be lower.", "Without a U, the gap in r²SCAN of a compound with moments on an open d shell can be several times too narrow."]}, "run_times": {"relaxation_and_ground_state": ["r²SCAN single point, 12 runs (spin-polarised): from 4 s (5 atoms, 144 k-points, light settings) to 85 s (20 atoms, 144 k-points) on 4 vCPUs, summing to 5.5 min.", "r²SCAN relaxation, 2 runs (spin-polarised, 6 steps): 16 s (10 atoms, 48 k-points) and 26 s (5 atoms, 196 k-points) on 4 vCPUs.", "r²SCAN relaxation (20 atoms, 36 k-points, spin-polarised, 6 steps): 5 s on one H100 GPU.", "r²SCAN single point with band energies, 2 runs (20 atoms, 144 k-points, spin-polarised): 35 s (bands at 5 k-points) and 61 s (bands at 46 k-points) on 16 vCPUs (AMD EPYC).", "Together these used 50 vCPU-minutes and 5 s of an H100."]}}